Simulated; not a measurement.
{"step": "Ru(chd)(CO)3* + O* → Ru(chd)(CO)2* + CO2*", "abbreviations": {"chd": "1,3-cyclohexadiene, C6H8"}, "face": "Ru(10-15)", "about": "Part of a network of reactions for the thermal atomic layer deposition of Ru on itself. The slab was cut from the crystal at rev-vdW-DF2's lattice (a = 2.711, c = 4.276 Å), and is 7.2 Å thick, with its lowest 50% of atoms held. It has narrow (0001) terraces, between steps of both close-packed sorts. In rev-vdW-DF2's tests of this slab with Cl, CO and an adatom, a finer k-mesh than the energies' moved an energy of adsorption by up to 0.01 eV (0.6%), a wider cell (where the site was the same) by 0.01 eV (0.6%), and more held layers by 0.13 eV (7.0%), where the percentages are of those energies' mean size.", "method": "Plane-wave PAW DFT in our DFT code. rev-vdW-DF2 made the structures and vibrations, from starts that learned potentials proposed, and r²SCAN+rVV10, optB88-vdW and RPBE are single points on those structures. optB88-vdW is close kin to rev-vdW-DF2, so their agreement shows little, and RPBE has no dispersion, so it binds large fragments too weakly. A star marks what is adsorbed. Each fragment is alone in its cell on a clean face, where a film that grows is crowded and rough. Energies are electronic, with no zero-point energy unless they say so. The slab is Ru100, with its lowest 50 atoms held, in a cell of 1.69 nm² by 27.5 Å, with a dipole correction. Its k-mesh is 2×2 shifted for structures and 2×2 shifted for energies, which are extrapolated from a Gaussian smearing of 0.2 eV. Each energy had a search for lower electronic states. rev-vdW-DF2's also tested for a magnet, and the other methods have spin only where it found one. Wavenumbers are with the slab held still, so by the reduced mass the stretch of a bond to one of its atoms is too low, by up to about half where that atom is much the lighter. Reactants and products are each at their lowest found, and apart, from runs that aren't among those timed here. For a metal complex that any cycle doses, a whole silane, H2, O2, O3 and N2O, that is only among the forms in which it lands from the gas. Atoms count as bonded within 1.22 times the sum of their covalent radii plus 0.1 Å, and hollows of different stacking aren't told apart.", "search": "The learned potential PET-MAD began 18 scans and 40 guesses with the bonds half made, and refined the lowest, which it also tried at 24 other places. Another learned potential climbed from 32 copies of the lowest tops. A second search began from a low pose of Ru(chd)(CO)3* that DFT had relaxed. DFT tried 2 of the lowest paths, and a lower one may exist. Moves between sites and conformers are taken to be faster than the step. One calculator jumped between all these structures, which is the likely cause of any warning on its trajectory's energy.", "known_errors": ["Against 15 barriers of small molecules on Ru, Rh, Ir and NiAl, derived from measurements (three are those of functionals that match molecular beams, one of them RPBE), the mean absolute error was 0.41 eV (46% of the mean size) in rev-vdW-DF2, 0.50 (55%) in r²SCAN+rVV10, 0.35 (39%) in optB88-vdW and 0.16 (18%) in RPBE. On average rev-vdW-DF2 put the 7 from the gas 0.56 eV (77%) too low, the 5 splittings on the surface 0.29 eV (31%) too low and the 3 recombinations 0.28 eV (22%) too high. In rev-vdW-DF2, 29 differences between them of over 0.2 eV (0.87 on average) were 58% off, and 86% had the right sign. So rev-vdW-DF2 missed our pass mark (0.2 eV and 25%, with differences under 50% off and 85% right in sign). RPBE met it. Trends between faces are barely tested. No measured case had a halogen, a precursor or a large ligand, or was on Mo or a silicide.", "In all 26 whole reactions that were checked against tabulated enthalpies (of metal halides, carbonyls and RuO₄), all four methods put the way from the gaseous precursor to the film too far uphill, by a mean 1.6 to 1.9 eV a molecule (47% to 57% of the mean size). Their spread doesn't show this error, and how it's shared among the steps is unknown.", "A random 162 steps were searched again on PET-MAD alone, about three times as hard and from another seed. In rev-vdW-DF2 its top was over 0.1 eV lower (about 14% of a typical barrier) in 24, and that much higher in 11. Only 10 of the lower ones were converged saddles that lead to the products, and those were at most 0.5 eV lower.", "As a test of the program alone, VASP made r²SCAN+rVV10 single points on the same structures for 1099 steps of smaller fragments without spin. Its barriers differed from our DFT code's by a mean 0.004 eV (0.6% of their mean size), and by at most 0.03."], "outcome": "On the lowest proposed path DFT couldn't converge this step's saddle, so the barrier is only an estimate, which may be too high or too low. The top is no stationary point: DFT relaxed it with its reacting coordinates held where PET-MAD's path was highest, and with springs on any other bond within the adsorbate that was about to part. ", "reaction_energy_eV": {"rev-vdW-DF2": -0.41, "r²SCAN+rVV10": -0.51, "optB88-vdW": -0.31, "RPBE": 0.06, "range": "0.57 eV, 177% of their mean size (0.20 eV without RPBE)", "signs": "differ, but only by RPBE's"}, "in_rev-vdW-DF2": {"apart": {"Ru(chd)(CO)3*": "Ru to 3 Ru; C to 1 Ru (×2); C to 2 Ru (×2); O to 1 Ru (×2)", "O*": "O to 2 Ru", "Ru(chd)(CO)2*": "Ru to 5 Ru; C to 2 Ru; C to 1 Ru (×4); O to 1 Ru", "CO2*": "O to 1 Ru; C to 1 Ru; O to 2 Ru"}, "at_the_top": {"bonds_to_the_slab_Å": {"Ru1–Ru(s)": [2.58, 2.66, 3.08, 3.11], "C16–Ru(s)": [2.17, 2.2, 2.34], "O17–Ru(s)": [2.18], "C18–Ru(s)": [2.06, 2.35, 2.43], "O19–Ru(s)": [2.22, 2.23], "C20–Ru(s)": [2.11, 2.19], "O22–Ru(s)": [2.17, 2.18]}, "own_bonds_Å": {"Ru1–C2": 2.17, "Ru1–C4": 2.18, "C2–C4": 1.44, "Ru1–C6": 2.31, "C4–C6": 1.42, "C6–C8": 1.51, "C8–C11": 1.54, "Ru1–C14": 2.24, "C2–C14": 1.42, "C11–C14": 1.51, "Ru1–C16": 2.04, "C16–O17": 1.25, "C18–O19": 1.32, "Ru1–C20": 2.02, "C20–O21": 1.2, "C18–O22": 1.33}, "bader_charge_e": -1.71, "bader_charges_e": {"Ru1": 0.58, "C2": -0.09, "C4": -0.1, "C6": -0.11, "C8": 0.06, "C11": 0.06, "C14": -0.09, "C16": 0.39, "O17": -1.07, "C18": 1.04, "O19": -1.06, "C20": 0.59, "O21": -1.08, "O22": -1.07}, "work_function_eV": {"clean": 4.87, "with_it": 4.69}, "d_band_centre_of_the_bonded_atoms_when_clean_eV": -1.43, "largest_move_of_a_slab_atom_Å": 0.27, "wavenumbers_cm-1": "50 59 75 114 121 123 147 158 164 178 227 234 250 271 283 289 297 327 343 348 356 397 414 436 452 486 493 525 548 598 687 770 805 827 842 878 901 937 977 994 998 1042 1058 1113 1129 1142 1159 1212 1250 1300 1322 1388 1393 1406 1411 1442 1456 1665 2895 2908 2921 2995 3047 3062 3084 3103"}}, "notes": ["Whatever has over nine atoms other than H is in a wider cell than the rest. Each energy is taken against its own cell's clean slab."], "run_times": ["a search for a fragment's poses with the learned potential PET-MAD (121 atoms): 1,047 s on 16 vCPUs (AMD EPYC).", "a search for a step's saddles with the learned potential PET-MAD, 2 runs (122 atoms): 2,953 to 6,317 s each on 16 vCPUs (AMD EPYC, Intel Xeon).", "rev-vdW-DF2 search for a saddle and its ends in our DFT code, with the learned potential PET-MAD choosing the steps, 3 runs (122 atoms): 2,190 to 15,441 s each on 16 vCPUs (AMD EPYC, Intel Xeon).", "rev-vdW-DF2 relaxation of a slab in our DFT code (100 atoms): 60 s on 16 vCPUs (AMD EPYC).", "rev-vdW-DF2 single point on a slab in our DFT code, with a search for lower electronic states, 3 runs (100 to 122 atoms): 54 to 1,607 s each on 16 vCPUs (AMD EPYC).", "r²SCAN+rVV10 single point on a slab in our DFT code, with a search for lower electronic states, 2 runs (100 to 122 atoms): 431 to 696 s each on 16 vCPUs (AMD EPYC, Intel Xeon).", "optB88-vdW single point on a slab in our DFT code, with a search for lower electronic states, 2 runs (100 to 122 atoms): 97 to 116 s each on 16 vCPUs (AMD EPYC, Intel Xeon).", "RPBE single point on a slab in our DFT code, with a search for lower electronic states, 2 runs (100 to 122 atoms): 89 s each on 16 vCPUs (Intel Xeon).", "searches for saddles and their ends with a learned potential, and not DFT (122 atoms): 26 s on one shared H100.", "rev-vdW-DF2 force constants of an adsorbate by finite differences in our DFT code, 4 runs (122 atoms): 1,442 to 3,516 s each on 16 vCPUs (AMD EPYC, Intel Xeon)."]}